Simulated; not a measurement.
{"formula": "Nb2Al0.5Ga0.5C", "space_group": "P6_3/mmc", "property": "random alloy", "of": {"alloy": "Nb2Al1-xGaxC", "x": 0.5}, "method": {"name": "r²SCAN on a special quasirandom cell of 64 atoms, at 0 K and without the entropy of mixing", "program": "The DFT code, and icet 4.0 for the arrangement", "known_error": "We have no test on such alloys, and in our tests on eight alloys of two metals, the mixing energy missed the measured or fitted one by 17 meV per atom on average, and by 48 in Cu–Au."}, "notes": ["Neither end member was found to have moments, and the cell was calculated without spin.", "The distances are means over each shared site's 12 nearest atoms."], "structure": {"cell": {"a": 3.119, "c": 13.773}, "sites": [["Nb", "4f", "1/3", "2/3", 0.5897], [{"Al": 0.5, "Ga": 0.5}, "2c", "1/3", "2/3", 0.25], ["C", "2a", 0, 0, 0]], "relaxed_in": "r²SCAN", "starting_structure": "one between the relaxed Nb2AlC and Nb2GaC, both begun in the structure of Nb2AlC, which is a calculated one from the Materials Project"}, "values": {"mixing_energy_meV_per_atom": 3.5, "interaction_parameter_eV_per_shared_site": 0.056, "formation_energy_eV_per_atom": -0.597, "density_g_per_cm3": 7.05, "volume_Å3_per_atom": 14.5, "volume_above_vegards_law_percent": 0.0, "mean_nearest_neighbour_distances_Å": {"Nb–Al": 2.85, "Nb–Ga": 2.85, "Al–Al": 3.1, "Al–Ga": 3.12, "Ga–Ga": 3.15}}, "ground_state": {"method": "r²SCAN", "program": "dft", "energy_above_hull_meV_per_atom": 6}, "notes_on_the_results": {"notes": ["The mixing energy takes the end members on the cell's own k-points, and would be 2.8 meV per atom with them on their usual meshes. In our tests on small cells of metals, the k-points left errors of up to 4 meV per atom in the mixing energy.", "The structure is the supercell's average, in Nb2AlC's symmetry, and the atoms lie up to 0.04 Å from its sites. A learned potential took the relaxation's first steps, and DFT finished it.", "The formation energy is relative to bcc Nb, fcc Al, α-Ga and graphite."]}, "run_times": {"this_property": ["r²SCAN single point, 5 runs (8 atoms): from 5 s (363 k-points, light settings) to 11 s (363 k-points, spin-polarised, light settings) on 4 vCPUs, summing to 41 s.", "r²SCAN relaxation (8 atoms, 432 k-points, 4 steps): 6 s on 4 vCPUs (AMD EPYC 9R45).", "r²SCAN single point with band energies (8 atoms, 507 k-points, bands at 164 k-points): 10 s on 4 vCPUs (Intel Xeon 6975P-C).", "The learned potential PET-MAD, first guess at the structure, which DFT may not use (8 atoms): 8 s on 4 vCPUs (AMD EPYC).", "r²SCAN single point, 5 runs (8 atoms): from 5 s (363 k-points, light settings) to 10 s (1,024 k-points) on 4 vCPUs (Intel Xeon), summing to 38 s.", "r²SCAN single point, 3 runs: from 14 s (8 atoms, 864 k-points) to 3.8 min (64 atoms, 108 k-points) on 16 vCPUs, summing to 4.7 min.", "r²SCAN relaxation (8 atoms, 432 k-points, 5 steps): 25 s on 4 vCPUs (Intel Xeon).", "r²SCAN relaxation (64 atoms, 60 k-points, 4 steps): 4.0 min on 16 vCPUs (Intel Xeon).", "r²SCAN single point with band energies (8 atoms, 441 k-points, bands at 164 k-points): 39 s on 4 vCPUs (Intel Xeon).", "The learned potential PET-MAD, relaxations of the shaken end members, with the choice of their supercell (64 atoms): 21 s on 4 vCPUs (Intel Xeon).", "icet and the learned potential PET-MAD, search for a special quasirandom structure, and its relaxation to start DFT from (64 atoms): 20 s on 4 vCPUs (Intel Xeon).", "Together these used 2.5 vCPU-hours.", "Its runs, timed or not, include those on its pure end members."]}}